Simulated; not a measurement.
{"formula": "Cd2GeBr6", "space_group": "P-31m", "property": "one free layer's structure and bands, and the energy to peel it off the crystal", "method": {"name": "r²SCAN+rVV10, with HSE06 for the gap that is marked so", "program": "dft", "known_error": "In our tests its exfoliation energies lay within the wide scatter of measurements for three crystals and 35% under the one measurement for a fourth, the gaps of 11 monolayers were on average a fifth narrower than tunnelling spectra give on a substrate (which itself narrows them), and the ionisation energies of three dichalcogenides were within 0.15 eV of the usual values on a substrate, so that with the narrow gaps their affinities came out 0.4 to 0.6 eV too large, while wide-gap BN's ionisation energy was 1.5 eV too small. Those tests were all without HSE06."}, "notes": ["The layer's values leave out spin–orbit coupling.", "The shortest contact between the crystal's layers is Br–Br.", "The layer was relaxed with about 14 Å of vacuum between its images, keeping its symmetry, and wasn't tested for distortions or unstable vibrations. Its cell is converged to about 0.3% by its stress, with any steps made between relaxations in fixed cells.", "The space group and the ground state are the bulk crystal's, as are the sizes of the errors in the later notes, though their warnings about the method hold for the layer too.", "The remaining notes are on the crystal's structure and ground state.", "The gap of a halide in r²SCAN+rVV10 is typically 25 to 35% too narrow, by our tests."], "caution": "Some of these results are doubtful; see the notes after them.", "values": {"exfoliation_energy_meV_per_Å2": 12.3, "exfoliation_energy_meV_per_atom": 57, "layer_band_gap_eV": 3.48, "layer_gap_is_direct": null, "layer_least_direct_gap_eV": 3.56, "layer_least_direct_gap_at": "Γ", "layer_band_gap_hse06_eV": 4.01, "layer_ionisation_energy_eV": 6.81, "layer_electron_affinity_eV": 3.33, "layer_magnetic_order": "none", "layer_thickness_between_outermost_nuclei_Å": 3.17, "layer_strain_when_freed_percent": 0.0, "layer_spacing_in_the_crystal_Å": 6.3, "shortest_contact_between_layers_Å": 3.86}, "structure": {"free_layer": {"layer_group_in_its_standard_setting": "p-31m", "cell": {"a": 6.908, "b": 6.908, "gamma": 120.0}, "columns": ["element", "x", "y", "height_Å"], "atoms": [["Cd", 0.3333, 0.6667, 0.0], ["Cd", 0.6667, 0.3333, 0.0], ["Ge", 0.0, 0.0, 0.0], ["Br", 0.0, 0.3372, -1.585], ["Br", 0.3372, 0.0, -1.585], ["Br", 0.6628, 0.6628, -1.585], ["Br", 0.0, 0.6628, 1.585], ["Br", 0.3372, 0.3372, 1.585], ["Br", 0.6628, 0.0, 1.585]], "relaxed_in": "r²SCAN+rVV10"}, "bulk_crystal": {"cell": {"a": 6.908, "c": 6.3}, "sites": [["Cd", "2c", "1/3", "2/3", 0], ["Ge", "1a", 0, 0, 0], ["Br", "6k", 0.3368, 0, 0.251]], "relaxed_in": "r²SCAN+rVV10", "starting_structure": "a calculated one from the Alexandria database"}}, "ground_state": {"method": "r²SCAN+rVV10", "program": "dft", "energy_above_hull_meV_per_atom": 10, "magnetic_order": "none"}, "notes_on_the_results": {"notes": ["The layer's gap comes out indirect, with its valence top at a point 0.4 of the way from Γ to M and its conduction bottom at Γ, but by under 0.1 eV, too little for the method to settle.", "In HSE06, by the DFT code, at the same positions and without spin–orbit coupling, the layer's gap is 4.01 eV, direct or nearly so. The crystal's gap in HSE06 is 3.29 eV."]}, "run_times": {"this_property": ["r²SCAN+rVV10 single point, 7 runs (9 atoms): from 6 s to 18 s (both of those: 80 k-points) on 4 vCPUs, summing to 77 s.", "r²SCAN+rVV10 relaxation in a fixed cell, 2 runs (9 atoms, 16 k-points, cell with vacuum): 11 s (3 steps) and 20 s (4 steps) on 4 vCPUs (Intel Xeon).", "r²SCAN+rVV10 single point with band energies, 3 runs (9 atoms, 16 k-points, cell with vacuum): from 9 s (bands at 29 k-points) to 22 s (bands at 46 k-points) on 16 vCPUs (Intel Xeon), summing to 48 s.", "HSE06 single point with band energies, 2 runs (9 atoms): 29 s (12 k-points, bands at 4 k-points, cell with vacuum) and 49 s (4×4×4 k-mesh, bands at 5 k-points) on 16 vCPUs (Intel Xeon).", "Together these used 41 vCPU-minutes."]}}